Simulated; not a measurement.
{"formula": "Zn2TeSe", "space_group": "Cm", "property": "Raman spectrum", "method": {"name": "harmonic modes at Γ, from force constants by displacements in r²SCAN+rVV10, and Born charges and Raman tensors by perturbation theory in r²SCAN, with Placzek's formula for a powder's areas at 532 nm and 300 K, off resonance", "program": "The DFT code, with our own scripts for the modes, their symmetries and their areas", "known_error": "In our tests on 40 insulators, half of 110 measured Raman lines were met within 1.4%, and nine in ten within 7%; the line of largest area was the one that is measured strongest in 8 of 10 crystals (whose spectra we took from memory), and no efficiency was set against a measured one."}, "notes": ["Strongest means of largest area. Widths aren't calculated, and a narrow line may stand taller.", "Only a few kinds of bond are examined in naming a mode's motion, so it may also stretch others.", "Stability away from Γ wasn't calculated.", "The values leave out spin–orbit coupling.", "The remaining notes are on the crystal's structure and ground state.", "The gap in r²SCAN+rVV10 is typically 20 to 30% too narrow, by our tests.", "With spin–orbit coupling a gap in r²SCAN+rVV10 is usually too narrow, so it needn't be nearer the real one than the gap without."], "caution": "Some of these results are doubtful; see the notes after them.", "values": {"lines_allowed_by_symmetry": 21, "strongest_line_cm-1": 143, "strongest_line_percent_of_area": 15, "strongest_line_efficiency_1e-9_per_cm_per_sr": 55, "total_efficiency_1e-9_per_cm_per_sr": 370, "lines": [{"frequency_cm-1": 46, "symmetry": "A″", "area_percent_of_strongest": null, "kinetic_energy_and_motion": "Te 49%, Zn 41%"}, {"frequency_cm-1": 48, "symmetry": "A′", "area_percent_of_strongest": null, "kinetic_energy_and_motion": "Zn 44%, Te 37%, Se 19%"}, {"frequency_cm-1": 59, "symmetry": "A″", "area_percent_of_strongest": 17, "kinetic_energy_and_motion": "Zn 52%, Te 26%, Se 23%"}, {"frequency_cm-1": 61, "symmetry": "A″", "area_percent_of_strongest": 8, "kinetic_energy_and_motion": "Zn 56%, Se 34%"}, {"frequency_cm-1": 79, "symmetry": "A′", "area_percent_of_strongest": 80, "kinetic_energy_and_motion": "Zn 53%, Te 33%"}, {"frequency_cm-1": 80, "symmetry": "A′", "area_percent_of_strongest": 33, "kinetic_energy_and_motion": "Zn 57%, Se 22%, Te 21%"}, {"frequency_cm-1": 140, "symmetry": "A′", "area_percent_of_strongest": 23, "kinetic_energy_and_motion": "Te 48%, Zn 31%, Se 21%"}, {"frequency_cm-1": 143, "symmetry": "A′", "area_percent_of_strongest": 100, "kinetic_energy_and_motion": "Zn 35%, Te 33%, Se 32%"}, {"frequency_cm-1": 159, "symmetry": "A′", "area_percent_of_strongest": 8, "kinetic_energy_and_motion": "Zn 51%, Se 30%, Te 19%"}, {"frequency_cm-1": 178, "symmetry": "A′", "area_percent_of_strongest": 99, "kinetic_energy_and_motion": "Zn 65%, Te 32%; stretches Zn–Te"}, {"frequency_cm-1": 184, "symmetry": "A′", "area_percent_of_strongest": 14, "kinetic_energy_and_motion": "Zn 60%, Te 37%; stretches Zn–Te"}, {"frequency_cm-1": 187, "symmetry": "A′", "area_percent_of_strongest": 20, "kinetic_energy_and_motion": "Zn 64%, Te 34%; stretches Zn–Te"}, {"frequency_cm-1": 187, "symmetry": "A″", "area_percent_of_strongest": 10, "kinetic_energy_and_motion": "Zn 61%, Te 38%; stretches Zn–Te"}, {"frequency_cm-1": 188, "symmetry": "A″", "area_percent_of_strongest": 19, "kinetic_energy_and_motion": "Zn 61%, Te 38%; stretches Zn–Te"}, {"frequency_cm-1": 191, "symmetry": "A′", "area_percent_of_strongest": 60, "kinetic_energy_and_motion": "Zn 75%, Te 22%; stretches Zn–Te"}, {"frequency_cm-1": 195, "symmetry": "A″", "area_percent_of_strongest": 17, "kinetic_energy_and_motion": "Se 51%, Zn 48%; stretches Zn–Se"}, {"frequency_cm-1": 197, "symmetry": "A″", "area_percent_of_strongest": 6, "kinetic_energy_and_motion": "Se 56%, Zn 43%; stretches Zn–Se"}, {"frequency_cm-1": 198, "symmetry": "A′", "area_percent_of_strongest": 16, "kinetic_energy_and_motion": "Se 50%, Zn 48%; stretches Zn–Se"}, {"frequency_cm-1": 209, "symmetry": "A′", "area_percent_of_strongest": 55, "kinetic_energy_and_motion": "Zn 56%, Se 42%; stretches Zn–Se"}, {"frequency_cm-1": 212, "symmetry": "A′", "area_percent_of_strongest": 45, "kinetic_energy_and_motion": "Se 53%, Zn 43%; stretches Zn–Se"}, {"frequency_cm-1": 215, "symmetry": "A′", "area_percent_of_strongest": 32, "kinetic_energy_and_motion": "Se 58%, Zn 40%; stretches Zn–Se"}], "optical_modes_by_where_symmetry_allows_them": {"Raman and infrared": "14A′ + 7A″"}, "mean_electronic_permittivity": 7.19}, "structure": {"cell": {"a": 13.736, "b": 4.154, "c": 7.17, "beta": 100.22}, "sites": [["Zn", "2a", 0, 0, 0], ["Zn", "2a", 0.2363, 0, 0.7482], ["Zn", "2a", 0.4827, 0, 0.4668], ["Zn", "2a", 0.7463, 0, 0.2215], ["Te", "2a", 0.4301, 0, 0.8009], ["Te", "2a", 0.6761, 0, 0.54], ["Se", "2a", 0.1819, 0, 0.0543], ["Se", "2a", 0.9276, 0, 0.2906]], "relaxed_in": "r²SCAN+rVV10", "starting_structure": "a calculated one from the Alexandria database"}, "ground_state": {"method": "r²SCAN+rVV10", "program": "dft", "energy_above_hull_meV_per_atom": 18, "magnetic_order": "none"}, "notes_on_the_results": {"notes": ["Its lines under 50 cm⁻¹ aren't counted among the strongest, in the shares or in the efficiencies. They lie close to the laser's own line, and their areas go nearly as the inverse square of an unsure frequency. As calculated, and in percent of the strongest line above 50 cm⁻¹, those areas are 5 at 46 and 10 at 48 cm⁻¹.", "The line at 178 cm⁻¹ is 99% as strong as the strongest, so a small error could make them change places.", "In the vibration at 143 cm⁻¹, with the largest move of an atom taken as 0.1 Å, the first-order changes of length include −0.02 to +0.06 Å for Zn–Se (2.44 to 2.48 Å long, and changing most at 2.45) and −0.09 to +0.03 Å for Zn–Te (2.60 to 2.63 Å long, and changing most at 2.62).", "With a least direct gap of only 1.59 eV in r²SCAN+rVV10, the Raman strengths are rough, and in our test a gap of 1.2 eV gave ZnO the wrong strongest line. They grow fast as a gap narrows, so any error in the gap shows in them, and a laser of 2.33 eV that is near the real gap, or above it, gives other strengths, by resonance.", "Polar modes are given at their transverse frequencies, with only the Raman area that is scattered within about 15 cm⁻¹ of those. Their longitudinal and oblique waves scatter at other frequencies, up to 236 cm⁻¹, and are left out of the lines, the total and the shares."]}, "run_times": {"this_property": ["r²SCAN+rVV10 finite-difference Γ-point phonons with their ground state (8 atoms, 80 k-points): 89 s on 16 vCPUs (AMD EPYC).", "r²SCAN DFPT permittivity and Born charges with their ground state (8 atoms, 80 k-points, 480-point k-mesh for the density and further k-points of its own for the field's response): 91 s on 16 vCPUs (AMD EPYC).", "r²SCAN DFPT Raman tensors and χ⁽²⁾ with their ground state (8 atoms, 144 k-points, 1,352-point k-mesh for the density and further k-points of its own for the field's response): 10 min on 16 vCPUs (AMD EPYC).", "Together these used 3.6 vCPU-hours."]}}